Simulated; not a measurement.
{"formula": "K3MnO4", "space_group": "P2_13", "property": "band gap and magnetic moments under pressure", "method": {"name": "r²SCAN+U (U = 1.7 eV on Mn), from cells of slightly less and more volume with the shape and atoms relaxed, at 0 K", "program": "dft", "known_error": "In our tests of r²SCAN on nine mostly stiff crystals without moments, the gap's dE/d ln V was on average 1.0 eV from the measured one and its dE/dP 7 meV per GPa, though a soft crystal's error per GPa can be many times that, and those tests say nothing of a magnet's slopes."}, "notes": ["The remaining notes are on the crystal's structure and ground state.", "In our tests on oxides, the gap in r²SCAN with a U missed measured ones by 0.5 eV on average, and was about as often too wide as too narrow.", "r²SCAN+U can choose the wrong magnetic order, or give one to a crystal that really has none."], "caution": "Some of these results are doubtful; see the notes after them.", "structure": {"cell": {"a": 8.208}, "sites": [["K", "4a", 0.0133, 0.0133, 0.0133], ["K", "4a", 0.5357, 0.5357, 0.5357], ["K", "4a", 0.7851, 0.7851, 0.7851], ["Mn", "4a", 0.2359, 0.2359, 0.2359], ["O", "4a", 0.3536, 0.3536, 0.3536], ["O", "12b", 0.0362, 0.2515, 0.289]], "relaxed_in": "r²SCAN+U (U = 1.7 eV on Mn)", "starting_structure": "a calculated one from the Materials Cloud three-dimensional crystals database, as copied in the data set Massive Atomic Diversity"}, "values": {"gap_slope_with_pressure_meV_per_GPa": 6.7, "gap_slope_with_log_volume_eV": -0.23, "least_direct_gap_slope_with_log_volume_eV": 0.03, "log_moment_slope_with_log_volume": 0.08, "hydrostatic_bulk_modulus_GPa": 34.9}, "ground_state": {"method": "r²SCAN+U", "program": "dft", "energy_above_hull_meV_per_atom": 19, "band_gap_eV": 2.31, "magnetic_order": "ferromagnetic", "kind_of_order_is_decided_in_this_method": false}, "notes_on_the_results": {"notes": ["With 2% less and more volume (steps of 0.02 in ln V), and the shape and atoms relaxed, in the same magnetic order, the pressure changes by +0.73 and −0.66 GPa, which is a bulk modulus of 34.9 GPa.", "The r²SCAN+U gap changes by +4 meV when squeezed and by −5 meV when stretched, so dE/d ln V is −0.23 eV and dE/dP is 6.7 meV per GPa.", "The least direct gap changes by −1 meV when squeezed and by 0 meV when stretched, so its dE/d ln V is 0.03 eV and its dE/dP is −0.8 meV per GPa.", "The integral of the spin density's size, which is 0.29 μB per atom, changes by −0.16% when squeezed and by +0.15% when stretched, so d ln m/d ln V is 0.08. The net moment doesn't change.", "A small strain leads to a lower energy, so the structure may be unstable, and these results are for it with its symmetry kept.", "A slope of under 1 eV in the volume is within the method's error, so even its sign is unsure.", "The remaining notes are on the crystal's structure and ground state.", "The crystal lies 19 meV per atom above another structure of this formula, one built by analogy with a form of K₃CrO₄, in space group Pnma.", "The magnetic order is undecided, since the lowest states are too close to rank with confidence.", "The gap depends on the order: in r²SCAN+U and on the same k-points, another state, with opposed spins and no net moment, has a gap that is 0.12 eV wider."]}, "run_times": {"this_property": ["r²SCAN+U relaxation in a fixed cell, 3 runs (32 atoms, 5×5×5 k-mesh, spin-polarised): from 26 s (2 steps) to 2.0 min (5 steps) on 16 vCPUs, summing to 4.2 min.", "r²SCAN+U single point with band energies, 3 runs (32 atoms, 5×5×5 k-mesh, bands at 9 k-points, spin-polarised): 17 to 27 s each on 16 vCPUs (AMD EPYC), summing to 62 s.", "Together these used 83 vCPU-minutes."]}}